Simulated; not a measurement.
{"molecule": "WCl5", "what": "The cross section and rate for the ionisation of tungsten pentachloride by electrons, with its polarisability, in the gas", "formula": "Cl5W", "about": "Each species is calculated as one molecule in vacuum, in its lowest form found. Molecules are chosen to fill series, and some have never been made.", "series": ["The ions of MCl5, in the gas", "The ions of WCl4X, in the gas", "The ions of WX5, in the gas", "The ions of WH₅₋ₙClₙ, in the gas", "The ions of WF₅₋ₙClₙ, in the gas", "The ions of WClₙ, in the gas", "The ions of WCl₅₋ₙBrₙ, in the gas"], "method": {"structure": "The lowest form found of the neutral, a doublet, from starts that the learned potential OrbMol-v2 proposed. It was relaxed in ωB97X-D3(BJ), in PySCF.", "cross_section": "The binary-encounter-Bethe (BEB) model of Kim and Rudd (Phys. Rev. A 50, 3954), a formula with no fitted constant, on the binding and kinetic energies of Hartree–Fock orbitals from PySCF 2.15.1. Those are in def2-TZVP. The level with the largest share (88%) of the orbital that ωB97X-D3(BJ)'s ion lacks is moved to ωB97M-V's vertical ionisation energy, as is any that lies above that, and the others keep Hartree–Fock's energies, which are often too deep. The rates depend strongly on those levels, so they're rougher than the peak. It's the total over all the ions that a collision gives, but leaves out excitation followed by autoionisation. Orbitals of like energies are listed together. Atoms beyond Ne have that basis uncontracted, and SBKJC core potentials, after Huo and Kim (Chem. Phys. Lett. 319, 576). Ionisation from those cores is left out.", "on_G₀W₀'s_levels": "The same sum, on ωB97X-D3(BJ)'s orbitals in that basis, with their binding energies from PySCF's G₀W₀ (density-fitted, by analytic continuation), and with no level moved. Each estimates a band of the photoelectron spectrum, without spin–orbit coupling, though beyond about 20 eV a real band often breaks up into satellites. Levels that DFT puts deeper than 40 eV only keep DFT's energies, and are marked so. A level's make-up is Löwdin's, in the free atoms' orbitals. Each spin has levels of its own, which only roughly stand for the ion's multiplets.", "dipole_and_polarisability": "ωB97M-V without its VV10 term, in PySCF, with all electrons in x2c-TZVPPall and diffuse functions. The polarisability is the electronic part alone, from the dipole in small static fields."}, "checks_against_measurements": ["On 1 measured peak cross section of a transition metal's compound, BEB on Hartree–Fock's levels is off by 0.30 Å² (2.0%), but that is too few to judge. BEB on G₀W₀'s levels is off by 9.7%.", "The rates, and the cross sections away from the peak, aren't checked.", "On 23 measured first photoelectron bands of transition metals' compounds (mostly closed shells), G₀W₀ is off by a mean of 0.25 eV (2.6%) and at most 0.7 eV, which passes the limit of 5% that was set beforehand. Their deeper levels aren't checked.", "On 16 measured polarisabilities (of hydrides, halides, three metallocenes and OsO4), ωB97M-V is off by a mean of 0.31 Å³ (3.6%), which passes the limit of 6% that was set beforehand, as do its trends. It had no case like this one, so this counts as unchecked."], "vertical_ionisation_energy_eV": {"ωB97M-V": 8.97, "PBE0-D3(BJ)": 8.68, "r²SCAN-D4": 8.4, "B2GP-PLYP-D3(BJ)": 8.47, "CCSD(T)": 8.68}, "Hartree–Fock_orbitals_[binding_eV,kinetic_eV,electrons]": [[11.2, 41.2, 1, "moved to the ionisation energy"], [12.2, 25.8, 2], [12.4, 24.9, 2], [12.6, 24.0, 2], [12.7, 26.9, 3], [13.0, 24.4, 1], [13.5, 23.7, 2], [14.6, 22.8, 6], [15.2, 21.1, 1], [15.7, 21.8, 2], [16.0, 27.5, 5], [16.4, 26.3, 1], [16.9, 25.5, 2], [17.2, 31.1, 1], [29.6, 15.8, 4], [30.5, 16.2, 4], [31.3, 15.0, 2], [57.2, 50.4, 2], [59.1, 50.1, 3], [59.8, 49.9, 1], [99.1, 36.9, 2]], "BEB_cross_section_Å²": {"10 eV": 0.075, "12 eV": 0.224, "15 eV": 1.67, "20 eV": 6.13, "30 eV": 12.3, "50 eV": 17.4, "70 eV": 18.4, "100 eV": 17.9, "200 eV": 14.1, "500 eV": 8.18, "1000 eV": 4.93}, "its_peak": {"eV": 74, "Å²": 18.4}, "BEB_rate_coefficient_for_Maxwellian_electrons_m³_per_s": {"kT = 2 eV": {"value": 2.7e-16, "with_the_methods'_highest_and_lowest_ionisation_energies": [2.7e-16, 3.2e-16]}, "kT = 3 eV": {"value": 2.7e-15, "with_the_methods'_highest_and_lowest_ionisation_energies": [2.7e-15, 2.9e-15]}, "kT = 5 eV": {"value": 2.1e-14, "with_the_methods'_highest_and_lowest_ionisation_energies": [2.1e-14, 2.1e-14]}, "kT = 10 eV": {"value": 1.2e-13, "with_the_methods'_highest_and_lowest_ionisation_energies": [1.2e-13, 1.2e-13]}}, "on_G₀W₀'s_levels": {"G₀W₀_levels_[binding_eV,kinetic_eV,electrons,make-up]": [[8.8, 44.0, 1, "51% W 5d, 48% Cl 3p"], [11.2, 26.3, 2, "99% Cl 3p"], [11.4, 25.8, 3, "98% Cl 3p"], [11.6, 24.3, 2, "99% Cl 3p"], [11.8, 26.1, 3, "99% Cl 3p"], [12.5, 24.1, 2, "99% Cl 3p"], [13.4, 23.1, 6, "96% Cl 3p"], [13.9, 21.9, 1, "76% Cl 3p, 24% W 5d"], [14.3, 22.8, 2, "72% Cl 3p, 27% W 5d"], [14.5, 27.7, 5, "65% Cl 3p, 29% W 5d"], [14.7, 27.5, 2, "68% Cl 3p, 24% W 5d"], [15.3, 25.9, 2, "76% Cl 3p"], [24.8, 16.0, 4, "91% Cl 3s"], [25.6, 16.2, 4, "91% Cl 3s"], [26.3, 15.1, 2, "83% Cl 3s"], [52.3, 50.1, 4, "98% W 5p", "DFT's"], [52.9, 50.0, 2, "98% W 5p", "DFT's"], [88.4, 37.4, 2, "98% W 5s", "DFT's"]], "BEB_cross_section_Å²": {"10 eV": 0.0918, "12 eV": 0.483, "15 eV": 3.04, "20 eV": 8.61, "30 eV": 15.7, "50 eV": 21.0, "70 eV": 21.8, "100 eV": 20.9, "200 eV": 16.1, "500 eV": 9.26, "1000 eV": 5.56}, "its_peak": {"eV": 68, "Å²": 21.8}, "BEB_rate_coefficient_for_Maxwellian_electrons_m³_per_s": {"kT = 2 eV": 4.6e-16, "kT = 3 eV": 4.2e-15, "kT = 5 eV": 2.9e-14, "kT = 10 eV": 1.6e-13}, "agreement": "Its first level, at 8.76 eV, is 1% below ωB97M-V's vertical ionisation energy without its spin–orbit shift. Its peak is 18% above that on Hartree–Fock's levels, and its rate at kT = 3 eV is 55% above theirs."}, "in_ωB97M-V": {"dipole_moment_D": 0.76, "mean_polarisability_Å³": 18.8}, "atoms_in_ωB97X-D3(BJ)_Å": "W 0.000 0.000 0.000; Cl 0.730 0.336 -2.152; Cl -2.109 0.144 -0.727; Cl -0.795 -0.220 2.143; Cl 1.061 -1.943 0.120; Cl 0.994 1.911 0.599", "run_times": ["ωB97X-D3(BJ) relaxations of a neutral species, with its vibrations, and its single points in four functionals and with spin–orbit coupling, and its ions at that structure, its Hartree–Fock orbitals and its dipole in small fields, in PySCF (6 atoms): 1,777 s on 8 vCPUs (AMD EPYC).", "ωB97X-D3(BJ) single points of a neutral and its cation, with the neutral's Hartree–Fock orbitals and G0W0 levels, in PySCF (6 atoms): 138 s on 8 vCPUs (Intel Xeon)."]}